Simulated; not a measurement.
{"formula": "Ba3FeRhO6", "space_group": "R-3c", "property": "lattice thermal conductivity", "of": {"temperature_K": 600}, "method": {"name": "the phonons' Boltzmann equation with three-phonon, four-phonon and isotope scattering but none by spins, and wave-like tunnelling between branches, on forces from r²SCAN+U", "program": "The DFT code, phono3py 4.13 and FourPhonon 1.3, with our own scripts for the force constants", "known_error": "In our test of r²SCAN near 300 K on 7 crystals with such strongly damped phonons, it was typically a factor of 1.4 from the measured value, and mostly too low. None of those was a metal or a magnet, or held hydrogen."}, "notes": ["The crystal is taken as perfectly ordered, and any mixing of its elements on one kind of site, as in a solid solution, would usually lower the conductivity, and greatly if their masses differ widely.", "The conductivity is a mean over directions, for the perfect lattice as it is at 0 K, whether or not that survives to this temperature.", "The force constants were fitted to the forces in 32 randomly displaced supercells, with Born charges found by perturbation theory with PBEsol+U, on the crystal as relaxed in that, with a U of 3.5 eV on Fe.", "The strongest bonds set the cubic forces' share, which says little of a loosely held atom.", "The carriers' medians are weighted by the heat that each mode carries, and that of the free path needn't be the product of the other two. These medians follow whichever modes still carry the heat, so more scattering can raise them.", "Branches are counted from the lowest at each wavevector.", "The phonons' mesh has 375 wavevectors, and a listed mode's share of the heat is that of all its equivalent wavevectors together. The modes nearest Γ also stand for the longer waves that the mesh misses, so their shares, and those of the lowest frequencies, depend on the mesh.", "Tunnelling between branches is in the conductivity, and is left out of the shares of the heat and of the medians.", "The heat capacity and the diffusivity too are the vibrations' alone.", "Wavevectors q are in the reciprocal axes of the conventional cell.", "The remaining notes are on the crystal's structure and ground state.", "In our tests on oxides, the gap in r²SCAN with a U missed measured ones by 0.5 eV on average, and was about as often too wide as too narrow.", "r²SCAN+U can choose the wrong magnetic order, or give one to a crystal that really has none."], "caution": "Some of these results are doubtful; see the notes after them.", "structure": {"cell": {"a": 10.123, "c": 11.187}, "sites": [["Ba", "18e", 0.3691, 0, 0.25], ["Fe", "6a", 0, 0, 0.25], ["Rh", "6b", 0, 0, 0], ["O", "36f", 0.0187, 0.1611, 0.3774]], "relaxed_in": "r²SCAN+U (U = 2.5 eV on Fe)", "starting_structure": "a guess, made by putting other elements into another crystal's structure, and relaxing or resizing it with learned potentials"}, "values": {"conductivity_W_per_m_K": 2.6, "conductivity_by_axis_W_per_m_K": {"a": 2.0, "b": 2.0, "c": 3.8}, "isotopically_pure_conductivity_W_per_m_K": 2.6, "conductivity_in_100_nm_grains_W_per_m_K": 2.2, "conductivity_by_axis_within_one_100_nm_grain_W_per_m_K": {"a": 1.6, "b": 1.6, "c": 3.4}, "frequency_below_which_heat_is_carried_in_100_nm_grains_cm-1": {"50%": 72, "90%": 253}, "percent_of_heat_by_the_lowest_three_branches_in_100_nm_grains": 54, "lattice_thermal_diffusivity_mm2_per_s": 0.99, "isochoric_heat_capacity_MJ_per_m3_K": 2.63, "heat_carriers": {"median_free_path_nm": 13, "median_speed_km_per_s": 2.7, "median_lifetime_ps": 4.3, "percent_of_heat_capacity_that_carries_half_the_heat": 0.94}, "frequency_below_which_heat_is_carried_cm-1": {"50%": 58, "90%": 230}, "percent_of_heat_by_frequency_cm-1": {"0 to 50": 45, "50 to 100": 23, "100 to 150": 13, "150 to 200": 8, "200 to 250": 3, "250 to 300": 4, "over 300": 5}, "percent_of_heat_by_branch": {"1": 18, "2": 24, "3": 20, "4": 3, "5": 1, "6": 1, "7 to 66": 34}, "modes_that_carry_the_most_heat": [{"branch": 3, "at": "q = (1/5, 0, 0)", "equivalent_wavevectors": 6, "frequency_cm-1": 41, "speed_km_per_s": 5.2, "lifetime_ps": 14, "percent_of_heat": 7.3}, {"branch": 2, "at": "q = (1/5, 0, 0)", "equivalent_wavevectors": 6, "frequency_cm-1": 22, "speed_km_per_s": 2.9, "lifetime_ps": 25, "percent_of_heat": 3.9}, {"branch": 2, "at": "q = (1/5, 0, 1/5)", "equivalent_wavevectors": 6, "frequency_cm-1": 32, "speed_km_per_s": 3.2, "lifetime_ps": 20, "percent_of_heat": 3.1}, {"branch": 2, "at": "q = (0, 1/5, 1/5)", "equivalent_wavevectors": 6, "frequency_cm-1": 32, "speed_km_per_s": 3.1, "lifetime_ps": 19, "percent_of_heat": 2.8}, {"branch": 3, "at": "q = (0, 0, 1/5)", "equivalent_wavevectors": 2, "frequency_cm-1": 34, "speed_km_per_s": 5.4, "lifetime_ps": 18, "percent_of_heat": 2.6}, {"branch": 1, "at": "q = (1/5, 0, 0)", "equivalent_wavevectors": 6, "frequency_cm-1": 19, "speed_km_per_s": 2.4, "lifetime_ps": 21, "percent_of_heat": 2.3}, {"branch": 3, "at": "q = (0, 1/5, 1/5)", "equivalent_wavevectors": 6, "frequency_cm-1": 47, "speed_km_per_s": 4.6, "lifetime_ps": 7.0, "percent_of_heat": 2.3}, {"branch": 3, "at": "q = (1/5, 0, 1/5)", "equivalent_wavevectors": 6, "frequency_cm-1": 49, "speed_km_per_s": 4.7, "lifetime_ps": 6.2, "percent_of_heat": 2.1}], "heat_capacity_weighted_anharmonic_linewidth_percent_of_frequency": 5.5, "cubic_forces_at_classical_thermal_displacements_percent_of_harmonic": 22, "four_phonon_percent_of_heat_carrying_phonons_scattering": 9, "tunnelling_percent_of_conductivity": 21}, "ground_state": {"method": "r²SCAN+U", "program": "dft", "energy_above_hull_meV_per_atom": 0, "magnetic_order": "antiferromagnetic"}, "notes_on_the_results": {"notes": ["The forces are those of the antiferromagnetic state that was calculated, at 0 K. Its spins then have less symmetry than the crystal, so the fit averages the force constants over their domains, and misses the harmonic forces by 0.3%. Heat that the spins carry is left out, and so is their scattering of phonons. That scattering would lower the lattice's part, above all where the spins are disordered. In our test at 300 K, MnF₂, MnO and MnTe, and NiO and Fe₂O₃ with a U, came out at 0.7 to 1.4 times their measured conductivities, but Cr₂O₃ at 3.4 times.", "The conductivity would be 8% higher without four-phonon scattering, and unchanged in the relaxation-time approximation.", "Our own correction for the longest sound waves, which phono3py's mesh samples poorly, gives 11% of the conductivity.", "The grains' walls are taken to scatter every phonon. The conductivity in grains includes 0.55 W/(m K) of tunnelling, which was calculated again with the walls' scattering added to the modes' widths. The values by axis within one grain include tunnelling.", "Tunnelling isn't calculated again for the mean values without four-phonon scattering and with one isotope of each element, but is held at 0.55 W/(m K).", "By the fitted force constants, the lowest optical mode at Γ is 82 cm⁻¹, moving the atoms mostly along c, with 99% of its kinetic energy on Ba; and the lowest mode of the waves that double the cell, at q = (1/2, 0, 1/2), is 60 cm⁻¹, moving the atoms mostly perpendicular to c, with 74% of its kinetic energy on Ba and 10% on O. A mode can be low because its atoms are heavy, so these shares needn't show which atom is held most loosely.", "At 600 K its phonons are strongly damped. Heat then also shifts their frequencies, which is left out, and can change the value by a third or more.", "A separate calculation of its harmonic spectrum, by frozen waves, found no imaginary mode at its own wavevectors."]}, "run_times": {"this_property": ["Drawing of randomly displaced supercells: 3 s on 4 vCPUs (Intel Xeon).", "r²SCAN+U single point, 36 runs (spin-polarised): from 71 s (132 atoms, 4 k-points) to 10 min (220 atoms, 2×2×2 k-mesh) on 16 vCPUs, summing to 2.0 h.", "PBEsol+U single point, 2 runs (44 atoms, spin-polarised): 18 s (16 k-points) and 47 s (60 k-points) on 16 vCPUs (Intel Xeon).", "PBEsol+U relaxation (44 atoms, 16 k-points, spin-polarised, 6 steps): 47 s on 16 vCPUs (Intel Xeon).", "PBEsol+U single point with band energies, 2 runs (44 atoms, 60 k-points, spin-polarised): 48 s (bands at 15 k-points) and 89 s (bands at 68 k-points) on 16 vCPUs (Intel Xeon).", "PBEsol+U DFPT permittivity and Born charges with their ground state (44 atoms, 45 k-points, further k-points of its own for the field's response, spin-polarised): 8.0 min on 16 vCPUs (Intel Xeon).", "phono3py and FourPhonon, phonon Boltzmann transport with three-phonon scattering and randomly sampled four-phonon processes, after a fit of force constants to given forces (22 atoms, 375 three-phonon q-points): 5.6 min on 16 vCPUs (Intel Xeon).", "Together these used 37 vCPU-hours."]}}